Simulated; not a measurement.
{"series": "Loss of OEt from M(MeCp)(OEt)3 as a radical, in the gas", "what_changes": "the central atom, M", "about": "These values are gathered from the members' own records, and the series may have further members that aren't given here. A pair of members is compared in the methods that have both. The methods disagree on it if two put it in opposite orders, each by more than any stated margin, and it's otherwise too close to tell if one is within that margin. Signs are counted likewise. A percentage is null where the mean size is within the margin. Agreement between methods doesn't show that they're right.", "quantities": [{"quantity": "the reaction's enthalpy at 298 K, in kJ/mol", "methods_and_checks": ["Single points, in Gaussian bases, on PBE0-D3(BJ) structures, with shared vibrational and spin–orbit terms. CCSD(T) is in a triple-zeta basis, with MP2's correction to quadruple zeta. A member may never have been made. The check that follows covers only the members that are marked as within it. On 30 measured transition metals' bond enthalpies (nearly all to F, Cl or methyl, and none of them to Zr or Hf), ωB97M-V is off by a mean of 18 kJ/mol (4.8%), and passes the marks that were set beforehand."], "members": [{"member": "Ti(MeCp)(OEt)3", "note": "ωB97M-V's reaction energy is 36 kJ/mol below CCSD(T)'s 390 (both electronic), so the main value is unsure.", "ωB97M-V": 339.1, "PBE0-D3(BJ)": 336.5, "r²SCAN-D4": 362.4, "ωB97M(2)": 368.2, "CCSD(T)": 375.3}, {"member": "Zr(MeCp)(OEt)3", "ωB97M-V": 442.4, "PBE0-D3(BJ)": 424.2, "r²SCAN-D4": 423.5, "ωB97M(2)": 448.2, "CCSD(T)": 452.2}, {"member": "Hf(MeCp)(OEt)3", "ωB97M-V": 466.7, "PBE0-D3(BJ)": 444.7, "r²SCAN-D4": 444.6, "ωB97M(2)": 471.3, "CCSD(T)": 480.5}], "agreement": {"margin": 4.0, "all methods": {"on_each_member's_sign": {"agree": 3, "disagree": 0}, "on_each_pair's_order": {"agree": 3, "disagree": 0}}, "PBE0-D3(BJ) against ωB97M-V": {"on_each_member's_sign": {"agree": 3, "disagree": 0}, "on_each_pair's_order": {"agree": 3, "disagree": 0}, "mean_difference": -14.3, "mean_absolute_difference_as_percent_of_the_mean_size": 3.4, "mean_absolute_difference_in_changes_between_members_as_percent_of_their_mean_size": 15.2}, "r²SCAN-D4 against ωB97M-V": {"on_each_member's_sign": {"agree": 3, "disagree": 0}, "on_each_pair's_order": {"agree": 3, "disagree": 0}, "mean_difference": -5.9, "mean_absolute_difference_as_percent_of_the_mean_size": 5.2, "mean_absolute_difference_in_changes_between_members_as_percent_of_their_mean_size": 35.6}, "ωB97M(2) against ωB97M-V": {"on_each_member's_sign": {"agree": 3, "disagree": 0}, "on_each_pair's_order": {"agree": 3, "disagree": 0}, "mean_difference": 13.2, "mean_absolute_difference_as_percent_of_the_mean_size": 3.2, "mean_absolute_difference_in_changes_between_members_as_percent_of_their_mean_size": 19.2}, "CCSD(T) against ωB97M-V": {"on_each_member's_sign": {"agree": 3, "disagree": 0}, "on_each_pair's_order": {"agree": 3, "disagree": 0}, "mean_difference": 19.9, "mean_absolute_difference_as_percent_of_the_mean_size": 4.8, "mean_absolute_difference_in_changes_between_members_as_percent_of_their_mean_size": 20.7}}}, {"quantity": "the length of the bond that breaks, in Å", "methods_and_checks": ["Relaxed in PBE0-D3(BJ), in the DFT code. On 33 measured gas-phase bond lengths, PBE0-D3(BJ) is off by a mean of 0.009 Å (0.5%), and passes the marks that were set beforehand."], "members": [{"member": "Ti(MeCp)(OEt)3", "PBE0-D3(BJ)": 1.834}, {"member": "Zr(MeCp)(OEt)3", "PBE0-D3(BJ)": 1.939}, {"member": "Hf(MeCp)(OEt)3", "PBE0-D3(BJ)": 1.929}]}]}